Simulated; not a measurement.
{"formula": "LaCrWO6", "space_group": "P-31c", "property": "relaxed structure and formation energy", "method": {"name": "r²SCAN+U (U = 1 eV on Cr and 3 eV on W)", "program": "dft", "known_error": "On oxides and halides with a U in our tests, it missed measured formation enthalpies by 0.03 eV per atom and volumes by 1% on average. Its competing phases and elements may have used any of our builds. Put on one zero, their energies agreed within 0.13 meV per atom in nine of ten, but about one magnetic run in fifty ended in another state."}, "notes": ["A learned potential took the relaxation's first steps, and DFT finished it. No distortion of lower symmetry was looked for, except any that an order of spins or orbitals brings, so the crystal may be unstable against one.", "The values with spin–orbit coupling rest on a further run, with no atom moved and the spins started along c. All the others leave it out.", "The hull is built from a list of measured and predicted phases of these elements, in the same method. Most of those were relaxed by a learned potential and then loosely by DFT, which in a few left the potential's cell as it was.", "The energies of the metals with a U, and of O₂, F₂ and Cl₂, each have a shift that is fitted to measured formation enthalpies.", "The formation energy is relative to double hcp La, Cr's fitted energy, W's fitted energy and O₂'s fitted energy.", "The formation energy isn't corrected for spin–orbit coupling.", "In our tests on oxides, the gap in r²SCAN with a U missed measured ones by 0.5 eV on average, and was about as often too wide as too narrow.", "With spin–orbit coupling a gap in r²SCAN+U is usually too narrow, so it needn't be nearer the real one than the gap without.", "r²SCAN+U can choose the wrong magnetic order, or give one to a crystal that really has none."], "caution": "Some of these results are doubtful; see the notes after them.", "structure": {"cell": {"a": 5.161, "c": 10.346}, "sites": [["La", "2b", 0, 0, 0], ["Cr", "2c", "1/3", "2/3", 0.25], ["W", "2d", "2/3", "1/3", 0.25], ["O", "12i", 0.0091, 0.378, 0.6458]], "relaxed_in": "r²SCAN+U (U = 1 eV on Cr and 3 eV on W)", "before_relaxation": {"source": "a calculated one from the Open Quantum Materials Database", "space_group": "P-31c", "cell": {"a": 5.172, "c": 10.268}, "sites": [["La", "2b", 0, 0, 0], ["Cr", "2c", "1/3", "2/3", 0.25], ["W", "2d", "2/3", "1/3", 0.25], ["O", "12i", 0.0093, 0.375, 0.6438]]}}, "values": {"formation_energy_eV_per_atom": -2.798, "energy_above_hull_meV_per_atom": 23, "band_gap_eV": 2.62, "gap_is_direct": false, "least_direct_gap_eV": 2.65, "density_g_per_cm3": 6.55, "volume_Å3_per_atom": 13.26, "magnetic_order": "ferromagnetic", "kind_of_order_is_decided_in_this_method": false, "net_moment_μB_per_formula_unit": 3.0, "band_gap_with_spin_orbit_eV": 2.51, "dimensions_of_bonding": 3, "is_polar": false, "nearest_neighbours_Å": {"W–O": 1.92, "Cr–O": 1.98, "La–O": 2.45}, "neighbours": {"La": "6 O at 2.45 Å [LaO₆ octahedron, angles 86 to 94°]", "Cr": "6 O at 1.98 Å [CrO₆ octahedron, angles 79 to 96°]", "W": "6 O at 1.92 Å [WO₆ octahedron, angles 82 to 96°]", "O": "1 W at 1.92 Å, 1 Cr at 1.98 Å (W–O–Cr 100°) and 1 La at 2.45 Å"}, "shortest_distances_of_other_pairs_Å": {"Cr–W": 2.98, "La–Cr": 3.95, "La–W": 3.95}, "lowest_mixture_of_other_formulas": [{"formula": "La2W2O9", "space_group": "P-1", "share_of_atoms": 0.722, "formation_energy_eV_per_atom": -2.993, "structure_is_from": "the Materials Project"}, {"formula": "Cr2O3", "space_group": "R-3c", "share_of_atoms": 0.278, "formation_energy_eV_per_atom": -2.375, "structure_is_from": "the Materials Project"}], "energy_above_that_mixture_meV_per_atom": 23}, "notes_on_the_results": {"notes": ["Through its 6 O, La shares corners with 6 Cr and 6 W. Through its 6 O, Cr shares edges with 3 W, and corners with 6 La. Through its 6 O, W shares edges with 3 Cr, and corners with 6 La.", "Another structure of this formula, one from the Materials Project in space group Cm, lies 73 meV per atom above the crystal.", "The magnetic order is undecided, since the lowest states are too close to rank with confidence.", "The gap depends on the order: in r²SCAN+U and on the same k-points, another state, with opposed spins and no net moment, has a gap that is 0.09 eV wider.", "Occupations of the d shells' natural orbitals, out of 1 for each spin, with U = 1 eV on Cr and 3 eV on W: Cr, majority 0.98 × 3, 0.30 × 2 and minority 0.24 × 2, 0.09 × 2, 0.08; W, majority 0.40 × 2, 0.34 × 2, 0.32 and minority 0.40 × 2, 0.32 × 2, 0.31.", "The band gap is indirect, from a point near k = (0.65, −0.3, 0.33) to Γ. Both edges of the gap belong to the majority spin. The least direct gap within one spin lies at Γ. Here k is in the reciprocal axes of the conventional cell."]}, "run_times": {"relaxation_and_ground_state": ["The learned potential PET-OMat, first guess at the structure, which DFT may not use (18 atoms): 9 s on 4 vCPUs (AMD EPYC).", "r²SCAN+U single point, 5 runs (18 atoms, spin-polarised): from 11 s to 17 s (both of those: 48 k-points, light settings) on 4 vCPUs (AMD EPYC), summing to 73 s.", "r²SCAN+U single point, 6 runs (spin-polarised): from 11 s (36 atoms, 50 k-points, light settings) to 27 s (36 atoms, 48 k-points, light settings) on 16 vCPUs (AMD EPYC), summing to 93 s.", "r²SCAN+U relaxation (18 atoms, 48 k-points, spin-polarised, 6 steps): 12 s on 16 vCPUs (AMD EPYC).", "r²SCAN+U single point (18 atoms, 48 k-points, light settings): 8 s on 4 vCPUs (AMD EPYC).", "r²SCAN+U single point with band energies, 3 runs (18 atoms, 196 k-points, spin-polarised): from 10 s (bands at 15 k-points) to 16 s (bands at 21 k-points) on 16 vCPUs (AMD EPYC), summing to 39 s.", "r²SCAN+U single point with band energies (18 atoms, 32 k-points, bands at 14 k-points, spin-polarised): 18 s on 4 vCPUs (AMD EPYC).", "r²SCAN+U+SOC single point with band energies, 2 runs (18 atoms, 32 k-points): 53 s (bands at 14 k-points) and 2.5 min (with a search for the band edges over many further k-points) on 16 vCPUs (AMD EPYC).", "Together these used 1.7 vCPU-hours."]}}